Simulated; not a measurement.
{"formula": "CsN3", "space_group": "I4/mcm", "property": "band gap under pressure", "method": {"name": "r²SCAN, from cells of slightly less and more volume with the shape and atoms relaxed, at 0 K", "program": "dft", "known_error": "In our tests of r²SCAN on nine mostly stiff crystals without moments, the gap's dE/d ln V was on average 1.0 eV from the measured one and its dE/dP 7 meV per GPa, though a soft crystal's error per GPa can be many times that."}, "notes": ["The remaining notes are on the crystal's structure and ground state.", "r²SCAN makes azides too stable beside N₂. So an azide can seem stable though the real one would release energy by giving off N₂.", "The gap in r²SCAN is typically 20 to 30% too narrow, by our tests."], "structure": {"cell": {"a": 6.573, "c": 8.089}, "sites": [["Cs", "4a", 0, 0, 0.25], ["N", "4d", 0, 0.5, 0], ["N", "8h", 0.1267, 0.6267, 0]], "relaxed_in": "r²SCAN", "starting_structure": "a measured one from the Crystallography Open Database"}, "values": {"gap_slope_with_pressure_meV_per_GPa": -61.7, "gap_slope_with_log_volume_eV": 1.11, "least_direct_gap_slope_with_log_volume_eV": 1.11, "hydrostatic_bulk_modulus_GPa": 18.0}, "measured": ["The measured bulk modulus is 18 ± 4 GPa, at room temperature, by x-ray diffraction under pressure, on a powder (Hou et al., Physical Review B, 2011).", "A bulk modulus that is fitted to volumes under pressure depends on how fast the fit lets it rise with pressure, and can be off by several per cent. At room temperature it also tends to lie below its value at 0 K.", "Measured: bulk modulus 18 GPa."], "ground_state": {"method": "r²SCAN", "program": "dft", "energy_above_hull_meV_per_atom": 0, "band_gap_eV": 4.65, "magnetic_order": "none"}, "notes_on_the_results": {"notes": ["With 2% less and more volume (steps of 0.02 in ln V), and the shape and atoms relaxed, the pressure changes by +0.38 and −0.35 GPa, which is a bulk modulus of 18.0 GPa. Each 1% of volume changes a by 0.32% and c by 0.36%.", "The r²SCAN gap changes by −23 meV when squeezed and by +21 meV when stretched, so dE/d ln V is 1.11 eV and dE/dP is −61.7 meV per GPa.", "The gap stays direct, so the least direct gap has nearly the same slope."]}, "run_times": {"this_property": ["r²SCAN relaxation in a fixed cell, 7 runs (8 atoms, 6×6×6 k-mesh): from 6 s (1 step) to 11 s (3 steps) on 4 vCPUs (AMD EPYC), summing to 59 s.", "r²SCAN single point with band energies, 3 runs (8 atoms, 75 k-points, bands at 37 k-points): 7 s each on 4 vCPUs (AMD EPYC), summing to 21 s.", "Together these used 5.3 vCPU-minutes."]}}